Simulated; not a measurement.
{"formula": "Y2CoAl4Si2", "space_group": "I4/mmm", "property": "Bader charges", "method": {"name": "r²SCAN, with Bader's analysis of the density", "program": "our DFT code", "known_error": "In our tests on over 100 crystals, our DFT code's and VASP's mean charges of an element differed by 0.01 e in the median, and by about 0.3 e at most, in perchlorates, where our DFT code's match a calculation with all the electrons."}, "notes": ["A Bader charge is not an oxidation state: in a salt it's usually smaller, and in an alloy it also counts how the atoms share the space.", "Our own script averages the atoms' charges, and gives any maximum of the density on a bond between two like atoms of a non-metal or metalloid to those atoms.", "Electrons between the atoms, as in an electride, count as an atom's unless the density has a maximum there."], "structure": {"cell": {"a": 4.083, "c": 19.311}, "sites": [["Y", "4e", 0, 0, 0.1853], ["Co", "2a", 0, 0, 0], ["Al", "8g", 0, 0.5, 0.0662], ["Si", "4e", 0, 0, 0.3396]], "relaxed_in": "r²SCAN", "starting_structure": "a calculated one, made by putting other elements into a structure from the Materials Project or the Crystallography Open Database and relaxing it with the learned potential PET-OMat"}, "values": {"mean_charges_e": {"Y": 1.53, "Co": -4.47, "Al": 1.54, "Si": -2.37}, "mean_basin_volumes_Å3": {"Y": 16.1, "Co": 31.9, "Al": 8.7, "Si": 31.1}}, "ground_state": {"method": "r²SCAN", "program": "our DFT code", "energy_above_hull_meV_per_atom": 0, "magnetic_order": "none"}, "run_times": {"this_property": ["Our DFT code, r²SCAN single point with Bader charges (9 atoms, 576 k-points): 26 s on 4 vCPUs (AMD EPYC)."]}}